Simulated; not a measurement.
{"formula": "Zr3SeCl7", "space_group": "P3m1", "property": "altermagnetism and spin splitting", "method": {"name": "r²SCAN+rVV10", "program": "dft", "known_error": "Its classing of a given order agreed with a second analysis for all 137 antiferromagnets in our tests, so it is as sure as the calculated order and structure."}, "notes": ["In the calculated order, spins are parallel out to 3.26 Å, and opposed in 2/3 of the Zr–Zr pairs at 3.97 Å. The real crystal's pattern can be another.", "The remaining notes are on the crystal's structure and ground state.", "Without a U, the gap in r²SCAN+rVV10 of a compound with moments on an open d shell can be several times too narrow.", "r²SCAN+rVV10 can choose the wrong magnetic order, or give one to a crystal that really has none."], "caution": "The crystal's structure or ground state is in some doubt; see the notes after the results.", "structure": {"cell": {"a": 7.231, "c": 6.188}, "sites": [["Zr", "3d", 0.1503, 0.8497, 0], ["Se", "1a", 0, 0, 0.2941], ["Cl", "1b", "1/3", "2/3", 0.7649], ["Cl", "3d", 0.4973, 0.5027, 0.2202], ["Cl", "3d", 0.8324, 0.1676, 0.7501]], "relaxed_in": "r²SCAN+rVV10", "starting_structure": "a calculated one from the Alexandria database"}, "values": {"is_altermagnet": false, "largest_spin_moment_within_a_sphere_μB": 0.49}, "ground_state": {"method": "r²SCAN+rVV10", "program": "dft", "energy_above_hull_meV_per_atom": 3, "magnetic_order": "antiferromagnetic"}, "notes_on_the_results": {"notes": ["It isn't an altermagnet, since a translation takes one spin's atoms to the other's, which makes the two spins' bands the same at every k-point. None of the orders that were searched is one.", "The remaining notes are on the crystal's structure and ground state.", "In its magnetic order, a distortion shifts atoms by up to 0.01 Å, which is averaged out in the structure that is given."]}}